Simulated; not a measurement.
{"property": "adsorption energy", "adsorbate": "Ti(OiPr)4", "adsorbate_name": "tetraisopropoxotitanium", "adsorbate_formula": "C12H28O4Ti", "surface": "bare Cu(111)", "series": ["Adsorption of compounds of Ti on bare Cu(111), changing the ligands", "Adsorption of the compounds M(OiPr)4 on bare Cu(111), changing the central atom M", "Adsorption of Ti(OiPr)4 on the close-packed faces of bare metals, changing the metal", "Adsorption of Ti(OiPr)4 on the metals, nitrides and oxides that meet in selective deposition, changing the surface"], "definition": "The energy of the slab with one adsorbate, less those of the relaxed clean slab and the free adsorbate, so that a negative one means binding. It has no zero-point, thermal or spin–orbit term.", "method": "Plane-wave PAW DFT, with a dipole correction and Gaussian smearing of 0.2 eV, extrapolated to none. r²SCAN+rVV10 relaxed the slabs at a cutoff of 570 eV with a shifted 2×2 mesh, and their energies are single points with a shifted 3×3 mesh. rev-vdW-DF2 and vdW-DF2 each relaxed the lowest structure and its references again, with no search of its own (so a looser form may be lower in it) and with the slab scaled to its own lattice, at 510 eV (570 for vdW-DF2). The free adsorbate is in a box, at Γ with 0.01 eV of smearing, relaxed from a conformer that the learned potential OrbMol chose. The DFT code's cutoffs are the middle of a smooth edge, and its single points have its search for lower electronic states. The slab's runs have no spin, and that with the adsorbate was tested for a magnetic state.", "slab": "The slab was cut from the bulk crystal, with 4 atomic layers. The lowest 2 are held at the bulk's places. Its pattern was then repeated in a wider cell. Its cell has 108 Cu, and one adsorbate on one side, which is 0.67 per nm².", "search": "The learned potential PET-MAD with D3 and another learned potential proposed poses from 240 starts and 48 further moves. DFT took a few steps in 10 trials, and went on to relax 3. The search was for the whole molecule, and didn't look for its reactions, whose products may lie much lower. Starts were put in contact, so a barrier may lie between the gas and a structure here.", "known_errors": "Against 16 measured energies of NH₃ and small organic molecules on Cu, Ag, Au and Pt, r²SCAN+rVV10 failed our check. It missed them by 0.22 eV on average (31% of their mean), always binding too strongly, and changes between like cases by 0.22 eV (42%). The other methods' errors in the energies were 11% in rev-vdW-DF2, 34% in vdW-DF2 and 55% in RPBE (4 cases). None of those adsorbates had Ti. Against the RPA on its own structures, on Cu, Ru, Mo and TiN, r²SCAN+rVV10 bound molecules more strongly by 0.42 eV on average (44%, in 38 cases), and atoms and radicals by 0.45 eV (12%, in 17). rev-vdW-DF2 did so by 21% and 13%. In 70 random cases, two searches that were at least as thorough as this one differed by over 0.05 eV in five (by up to 1.2 eV, or about 50%), and in a sixth only one of them found a minimum with the molecule whole. So a lower structure is missed in a few per cent or more. In 25 cases, 1.3 to 2 times the area moved the energy by 0.02 eV on average (1%), and 0.19 at most. On ten metallic faces two more held layers moved CO's and O's energies by 0.06 eV on average (2%), and by 0.13 at most.", "adsorption_energy_eV": {"r²SCAN+rVV10": -1.86, "rev-vdW-DF2": -1.36, "vdW-DF2": -1.04}, "agreement": "The 3 functionals agree on the sign. They span 0.82 eV, or 44% of r²SCAN+rVV10's value.", "log10_of_the_desorption_rate_per_s": {"about": "Only an estimate, which takes the binding energy for the barrier. Its prefactor of 1e16 per second is assumed, and could be off by two or three powers of ten. Each 0.1 eV of error in the energy is about another, and r²SCAN+rVV10 mostly binds too strongly, so the true rate is probably higher, and may lie outside the range. A reaction may come first.", "150 °C": {"r²SCAN+rVV10": -6, "range_over_the_functionals": [-6, 4]}, "300 °C": {"r²SCAN+rVV10": 0, "range_over_the_functionals": [0, 7]}}, "in_r²SCAN+rVV10": {"geometry": {"about": "A bond here is a distance within 0.4 Å of the sum of two covalent radii, or 0.3 Å with H.", "binding": "3 of its O are each bonded to 1 Cu of the surface.", "bonds_to_the_surface": {"adsorbate O (which had bonds to 1 C and 1 Ti) to surface Cu": {"ang": [2.22, 2.22, 2.23], "bond_index_ICOBI": [0.09, 0.09, 0.09]}}, "height_of_its_lowest_O_over_the_outermost_Cu_ang": 2.3, "its_most_changed_bonds_free_and_adsorbed_ang": {"Ti–O": [[1.796, 1.834], [1.801, 1.836], [1.806, 1.774], [1.814, 1.836]], "C–O": [[1.41, 1.441], [1.412, 1.439], [1.413, 1.437], [1.413, 1.42]]}, "largest_move_in_the_slab_but_for_H_ang": {"Cu": 0.11}, "shortest_distance_to_its_periodic_images_ang": 5.27}, "parts_of_the_energy_eV": {"straining_the_slab": 0.13, "straining_the_adsorbate": 0.19, "between_its_periodic_images_without_the_slab": 0.0, "joining_the_two_in_those_shapes": -2.18}, "rVV10's_term_within_the_whole_eV": -1.13, "bader_charges_e": {"net_on_the_adsorbate's_atoms": -0.09, "at_its_closest_bonds_before_and_after": {"adsorbate O (which had bonds to 1 C and 1 Ti)": [-1.18, -1.16], "surface Cu": [-0.03, 0.11]}}, "dipole_of_the_free_adsorbate_debye": 1.78, "work_function_clean_and_covered_eV": [4.94, 3.11], "d_band_centre_of_the_clean_site_from_the_fermi_level_eV": {"Cu": -2.6}, "other_relaxed_structures": [{"binding": "2 of its O are each bonded to 1 Cu of the surface.", "closest_bonds": ["adsorbate O (which had bonds to 1 C and 1 Ti) to surface Cu, 2.14 Å", "adsorbate O (which had bonds to 1 C and 1 Ti) to surface Cu, 2.16 Å"], "energy_from_the_same_zero_eV": -1.86}], "structure": {"about": "In Å, from the slab's nearest atom, with z along the outward normal.", "cell_ang": [[13.081, 0.0, 0.0], [-6.541, 11.329, 0.0], [0.0, 0.0, 30.0]], "adsorbate": ["Ti -3.67 -1.29 2.97", "C -3.63 -4.76 3.60", "C -4.83 -4.09 2.96", "C -5.99 -3.85 3.90", "O -4.43 -2.85 2.35", "H -2.84 -4.90 2.85", "H -3.24 -4.15 4.42", "H -3.91 -5.74 3.98", "H -5.18 -4.72 2.13", "H -5.70 -3.20 4.72", "H -6.82 -3.37 3.36", "H -6.35 -4.79 4.31", "C -0.93 0.63 3.63", "C -0.72 -0.72 2.96", "C -0.18 -1.80 3.87", "O -1.94 -1.17 2.36", "H -1.32 1.35 2.90", "H -1.62 0.55 4.46", "H 0.02 1.01 4.00", "H -0.01 -0.58 2.12", "H -0.07 -2.73 3.32", "H 0.80 -1.51 4.26", "H -0.85 -1.96 4.72", "C -3.10 -2.57 6.71", "C -3.41 -1.20 6.14", "C -4.61 -0.57 6.82", "O -3.64 -1.30 4.74", "H -2.88 -2.49 7.78", "H -3.96 -3.24 6.59", "H -2.24 -3.03 6.22", "H -2.53 -0.55 6.27", "H -5.49 -1.19 6.69", "H -4.82 0.42 6.41", "H -4.41 -0.46 7.89", "C -4.76 2.10 3.76", "C -5.54 1.10 2.95", "C -6.64 0.37 3.70", "O -4.64 0.15 2.36", "H -5.43 2.86 4.17", "H -4.02 2.60 3.12", "H -4.23 1.62 4.58", "H -6.00 1.63 2.09", "H -7.36 1.09 4.09", "H -7.16 -0.31 3.02", "H -6.23 -0.20 4.53"], "nearest_atoms_of_the_slab": ["Cu 0.00 0.00 0.00", "Cu -6.61 1.26 0.00", "Cu -4.41 -2.57 0.15", "Cu -2.18 -1.27 0.15", "Cu -4.42 0.00 0.15", "Cu -4.40 -5.10 0.00", "Cu -6.61 -3.81 0.01", "Cu -4.39 2.53 0.01", "Cu -0.01 -2.56 0.02", "Cu -6.58 -6.32 0.04", "Cu -2.20 1.28 0.03", "Cu -6.58 3.76 0.04", "Cu 2.15 -1.28 0.04", "Cu -2.19 -3.83 0.03", "Cu -6.62 -1.29 0.03", "Cu -2.21 -6.33 0.05", "Cu -0.03 2.50 0.05", "Cu -8.77 -0.02 0.05", "Cu 2.15 1.24 0.05", "Cu -8.77 2.50 0.05", "Cu -4.40 -7.58 0.05", "Cu -2.21 3.77 0.06"]}}, "as_the_other_functionals_relaxed_it": {"rev-vdW-DF2": {"lattice_longer_by_percent": 1.3, "bond_from_its_O_to_Cu_ang": 2.37}, "vdW-DF2": {"lattice_longer_by_percent": 5.4, "binding": "No atom of it is within bonding distance of the surface, and it has no ordinary hydrogen bond.", "distance_from_its_O_to_Cu_ang": 2.74}}, "orbital_levels_from_the_vacuum_eV": {"about": "An empty level within 1.2 eV of the vacuum is left out.", "r²SCAN+rVV10": {"free_adsorbate": {"highest_filled": -6.15, "lowest_empty": -1.46}}}, "runs_below": "They are those on the slab with its adsorbate, and any that ran out of memory. The references' had like inputs, and are left out with their warnings. The first steps were stopped after six on purpose, which the DFT code can call a failure.", "run_times": ["relaxations with a learned potential, and not DFT (153 atoms): 44 s on one shared H100.", "search for poses with the learned potential PET-MAD-S 1.6.0 and D3 (153 atoms): 2,837 s on 16 vCPUs (AMD EPYC).", "run in the DFT code that needed more memory, 8 runs: 241 to 465 s each on 8 vCPUs (AMD EPYC, Intel Xeon).", "r²SCAN+rVV10 first steps from several poses in the DFT code, 3 runs (153 atoms): 1,003 to 2,600 s each on 16 vCPUs (AMD EPYC).", "r²SCAN+rVV10 relaxation, 3 runs (153 atoms): 240 to 1,802 s each on 16 vCPUs (AMD EPYC).", "r²SCAN+rVV10 single point, 2 runs (153 atoms): 1,835 to 1,937 s each on 32 vCPUs (AMD EPYC).", "r²SCAN+rVV10 single point (153 atoms): 822 s on 16 vCPUs (AMD EPYC).", "rev-vdW-DF2 relaxation (153 atoms): 447 s on 16 vCPUs (AMD EPYC).", "rev-vdW-DF2 single point (153 atoms): 150 s on 32 vCPUs (Intel Xeon).", "vdW-DF2 relaxation (153 atoms): 918 s on 16 vCPUs (AMD EPYC).", "vdW-DF2 single point (153 atoms): 200 s on 32 vCPUs (Intel Xeon)."]}